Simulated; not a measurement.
{"formula": "C5H9LiO2", "space_group": "P2_1/c", "property": "refractive index and optical absorption", "method": {"name": "r²SCAN+rVV10 by independent particles, moved to HSE06's gap, without excitons, local fields, phonons or spin–orbit coupling", "program": "dft", "known_error": "In our tests on 54 crystals with direct gaps over 1.2 eV, it missed the refractive index measured below the gap by 3% on average, while Abbe numbers were about a quarter too high, and absorption near the edge was often only half the measured."}, "notes": ["Local fields would lower the index and the absorption most for light polarised perpendicular to its layers. In our tests on four layered semiconductors, that index less the one within the layers was 0.2 to 0.6 too high, so a large birefringence may be half the real one, and a small one many times too small or of the wrong sign.", "The onsets share the error of HSE06's gap. In our tests on 19 crystals other than halides to which it gave over 6 eV, HSE06 missed the measured gap, mostly an edge of absorption, by 0.65 eV on average, and was usually too narrow.", "Coordinates of k are in the reciprocal axes of the conventional cell.", "The remaining notes are on the crystal's structure and ground state.", "The gap in r²SCAN+rVV10 is typically 20 to 30% too narrow, by our tests."], "structure": {"cell": {"a": 14.183, "b": 4.891, "c": 8.311, "beta": 96.84}, "sites": [["Li", "4e", 0.0036, 0.0998, 0.1459], ["H", "4e", 0.1488, 0.155, 0.4063], ["H", "4e", 0.214, 0.196, 0.5954], ["H", "4e", 0.2235, 0.7015, 0.3696], ["H", "4e", 0.2825, 0.7142, 0.566], ["H", "4e", 0.3143, 0.1056, 0.291], ["H", "4e", 0.3686, 0.1415, 0.4902], ["H", "4e", 0.3898, 0.6336, 0.2803], ["H", "4e", 0.4481, 0.6898, 0.4769], ["H", "4e", 0.4754, 0.6034, 0.8144], ["C", "4e", 0.1027, 0.5948, 0.0889], ["C", "4e", 0.182, 0.0401, 0.5118], ["C", "4e", 0.2563, 0.6573, 0.9621], ["C", "4e", 0.3397, 0.5106, 0.9006], ["C", "4e", 0.4178, 0.7077, 0.8657], ["O", "4e", 0.0585, 0.047, 0.6833], ["O", "4e", 0.083, 0.6587, 0.5561]], "relaxed_in": "r²SCAN+rVV10", "starting_structure": "a measured one from the Crystallography Open Database"}, "values": {"refractive_index_at_long_wavelengths": 1.54, "electronic_permittivity": 2.36, "refractive_index_at_589_nm": 1.55, "refractive_index_at_589_nm_by_polarisation": {"at 43° from a": 1.51, "at 36° from c": 1.55, "along b": 1.58}, "birefringence_at_long_wavelengths": 0.069, "birefringence_at_589_nm": 0.073, "abbe_number": 68, "onset_of_direct_absorption_at_1_per_μm_eV": 7.18, "onset_above_band_gap_eV": 0.1, "onset_of_direct_absorption_at_10_per_μm_eV": 7.34, "direct_absorption_at_589_nm_per_μm": 0, "efficiency_of_an_ideal_solar_cell_0.5_μm_thick_by_direct_absorption_percent": 0.0}, "ground_state": {"method": "r²SCAN+rVV10", "program": "dft", "energy_above_hull_meV_per_atom": 51, "magnetic_order": "none"}, "notes_on_the_results": {"notes": ["Every transition is moved up by 1.38 eV, which makes the least direct gap 7.08 eV, as in HSE06. That is also its band gap.", "The transition across r²SCAN+rVV10's least direct gap, at the zone-boundary point k = (0.5, 0, 0), is weak: its Kane energy 2|p|²/m is 0.07 eV, as a mean over polarisations. The first transition at that point whose mean Kane energy is 1 eV or more lies 1.25 eV higher.", "Some polarisation reaches 1 per μm at 7.09 eV, and at 7.39 eV all of them do, a spread of 0.30 eV. The first polarisation lies nearly perpendicular to the ab plane and the last at 23° from a, 57° apart.", "Up to 14 eV, the mean ε₂, smoothed by 0.1 eV, has 5 peaks, of which the lowest in energy and the most prominent are 0.35 at 7.4 eV, 1.3 at 8.1 eV, 1.6 at 9.7 eV and 1.9 at 11.0 eV."]}, "run_times": {"this_property": ["HSE06 single point with band energies (68 atoms, 12 k-points, bands at 6 k-points): 31 s on 16 vCPUs (AMD EPYC).", "r²SCAN+rVV10 single point with independent-particle optics (68 atoms, 30 k-points, 246 bands, k·p interpolation between the k-points): 64 s on 16 vCPUs (AMD EPYC).", "r²SCAN+rVV10 single point with independent-particle optics (68 atoms, 30 k-points, 1 k-point for the optics, 111 empty bands): 26 s on 16 vCPUs (AMD EPYC).", "Together these used 32 vCPU-minutes."]}}